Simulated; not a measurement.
{"formula": "Fr3Rb(TeO3)2", "space_group": "P-3m1", "property": "electric field gradients and quadrupole couplings", "method": {"name": "r²SCAN+rVV10", "program": "dft", "known_error": "In our tests on 74 crystals, 83 quadrupole couplings of various elements lay typically 10% from the measured ones, and within 25% four times in five, though small ones can be far off."}, "notes": ["The gradients are for atoms at rest. Vzz is the tensor's principal value of largest size. A coupling is the size of eQVzz/h, for the isotope's tabulated quadrupole moment Q (Stone, IAEA, INDC(NDS)-0833, 2021). A site's number counts its element's sites in the structure's order.", "Spin–orbit coupling is left out, which can move the gradients at and beside Te. In our tests it moved some heavy elements' by next to nothing, and Bi's in Bi₂Se₃ by over half.", "We haven't compared a gradient at Fr1 and Fr2 with measurement, so the known error doesn't cover it.", "The remaining notes are on the crystal's structure and ground state.", "Nearly all the compounds of Fr from which the hull is built are copies of like elements' compounds, so a missing competing phase is likelier than usual.", "The gap in r²SCAN+rVV10 is typically 20 to 30% too narrow, by our tests."], "structure": {"cell": {"a": 6.677, "c": 8.019}, "sites": [["Fr", "1a", 0, 0, 0], ["Fr", "2d", "1/3", "2/3", 0.3557], ["Rb", "1b", 0, 0, 0.5], ["Te", "2d", "1/3", "2/3", 0.8243], ["O", "6i", 0.1903, 0.8097, 0.7191]], "relaxed_in": "r²SCAN+rVV10", "starting_structure": "a guess, made by putting other elements into another crystal's structure, with its cell estimated from like compounds, by learned potentials and a fit to DFT's volumes"}, "values": {"sites": {"Fr1": {"Vzz_1e21_V_per_m2": -32.4, "asymmetry": 0.0}, "Fr2": {"Vzz_1e21_V_per_m2": 10.5, "asymmetry": 0.0}, "Rb": {"Vzz_1e21_V_per_m2": -2.36, "asymmetry": 0.0, "Vzz_axis": "along c", "isotope": "87Rb", "quadrupole_coupling_size_MHz": 7.61, "highest_NQR_line_MHz": 3.8}, "Te": {"Vzz_1e21_V_per_m2": -36.9, "asymmetry": 0.0}, "O": {"Vzz_1e21_V_per_m2": 10.6, "asymmetry": 0.15, "isotope": "17O", "quadrupole_coupling_size_MHz": 6.56, "highest_NQR_line_MHz": 1.96}}}, "ground_state": {"method": "r²SCAN+rVV10", "program": "dft", "energy_above_hull_meV_per_atom": 0, "magnetic_order": "none"}, "notes_on_the_results": {"notes": ["The remaining notes are on the crystal's structure and ground state.", "The crystal's relaxation began in space group P321 with 12 atoms in the primitive cell, and ended within 0.03 Å of the higher symmetry of space group P-3m1."]}, "run_times": {"this_property": ["r²SCAN+rVV10 single point with electric field gradients (12 atoms, 144 k-points): 37 s on 4 vCPUs (Intel Xeon)."]}}